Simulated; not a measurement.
{"formula": "TaNb2W2", "space_group": "Cmcm", "property": "relaxed structure and formation energy", "method": {"name": "r²SCAN", "program": "dft", "known_error": "On alloys and other crystals with few anions or none in our tests, it missed measured formation enthalpies by 0.05 eV per atom and volumes by 1.5% on average. Its competing phases and elements may have used one too. Put on one zero, their energies agreed within 0.13 meV per atom in nine of ten, but about one magnetic run in fifty ended in another state."}, "notes": ["A learned potential took the relaxation's first steps, and DFT finished it. No distortion of lower symmetry was looked for, except any that an order of spins or orbitals brings, so the crystal may be unstable against one.", "The values with spin–orbit coupling rest on a further run, with no atom moved. All the others leave it out.", "The hull is built from a list of measured and predicted phases of these elements, in the same method. Most of those were relaxed by a learned potential and then loosely by DFT, which in a few left the potential's cell as it was.", "In our tests the cohesive energies of 22 transition metals missed by 0.4 eV per atom on average, and a compound carries its elements' errors in proportion.", "The states at the Fermi level are averaged over about 0.1 eV.", "A label such as Nb1 counts that element's sites, in the structure's order.", "The formation energy is relative to bcc Ta, bcc Nb and bcc W.", "Our list of phases has no other structure of this formula, so none was compared."], "structure": {"cell": {"a": 3.236, "b": 22.89, "c": 4.599}, "sites": [["Ta", "4c", 0, 0.1477, 0.25], ["Nb", "4c", 0, 0.7526, 0.25], ["Nb", "4c", 0, 0.9502, 0.25], ["W", "4c", 0, 0.3509, 0.25], ["W", "4c", 0, 0.5494, 0.25]], "relaxed_in": "r²SCAN", "before_relaxation": {"source": "a calculated one from the Alexandria database", "space_group": "Cmcm", "cell": {"a": 3.255, "b": 22.971, "c": 4.614}, "sites": [["Ta", "4c", 0, 0.1478, 0.25], ["Nb", "4c", 0, 0.7524, 0.25], ["Nb", "4c", 0, 0.9503, 0.25], ["W", "4c", 0, 0.3509, 0.25], ["W", "4c", 0, 0.5495, 0.25]]}}, "values": {"formation_energy_eV_per_atom": -0.048, "energy_above_hull_meV_per_atom": 23, "cohesive_energy_eV_per_atom": 7.4, "band_gap_eV": 0.0, "states_at_fermi_level_per_eV_per_atom": 0.87, "unenhanced_sommerfeld_coefficient_mJ_per_K2_per_mol_of_atoms": 2.06, "density_g_per_cm3": 14.32, "volume_Å3_per_atom": 17.03, "magnetic_order": "none", "formation_energy_with_spin_orbit_eV_per_atom": -0.041, "band_gap_with_spin_orbit_eV": 0.0, "states_at_fermi_level_with_spin_orbit_per_eV_per_atom": 0.88, "dimensions_of_bonding": 3, "is_polar": false, "nearest_neighbours_Å": {"Nb–W": 2.77, "Ta–W": 2.77}, "neighbours": {"Ta": "6 W (2 at 2.77 and 4 at 2.81 Å), 6 Nb (2 at 2.90, 2 at 3.21 and 2 at 3.24 Å) and 2 Ta at 3.24 Å", "Nb1": "4 W (2 at 2.77 and 2 at 3.30 Å), 6 Nb (4 at 2.81 and 2 at 3.24 Å) and 4 Ta (2 at 2.90 and 2 at 3.24 Å)", "Nb2": "8 W (4 at 2.79 and 4 at 2.81 Å), 2 Ta at 3.21 Å and 4 Nb at 3.24 Å", "W1": "6 Nb (2 at 2.77, 2 at 2.79 and 2 at 3.30 Å), 4 Ta at 2.81 Å and 4 W at 3.24 Å", "W2": "2 Ta at 2.77 Å, 6 Nb (2 at 2.79 and 4 at 2.81 Å) and 6 W (2 at 3.22 and 4 at 3.24 Å)"}, "lowest_mixture_of_other_formulas": [{"formula": "TaW2", "space_group": "I4/mmm", "share_of_atoms": 0.6, "formation_energy_eV_per_atom": -0.119, "structure_is_from": "OQMD"}, {"formula": "Nb", "share_of_atoms": 0.4}], "energy_above_that_mixture_meV_per_atom": 23}, "notes_on_the_results": {"notes": ["The relaxed crystal is itself among the listed phases, one from Alexandria.", "No lower state came from starting with parallel or opposed spins."]}, "run_times": {"relaxation_and_ground_state": ["The learned potential PET-MAD, first guess at the structure, which DFT may not use (10 atoms): 12 s on 4 vCPUs (AMD EPYC).", "r²SCAN single point, 14 runs (10 atoms): from 8 s (80 k-points, spin-polarised) to 47 s (336 k-points, spin-polarised, light settings) on 4 vCPUs, summing to 6.5 min.", "r²SCAN single point, 7 runs (spin-polarised, light settings): from 9 s (10 atoms, 336 k-points) to 82 s (20 atoms, 160 k-points) on 16 vCPUs, summing to 4.0 min.", "r²SCAN single point (20 atoms, 192 k-points, spin-polarised, light settings): 4 s on one H100 GPU.", "r²SCAN relaxation, 2 runs (10 atoms): 13 s (336 k-points, 7 steps) and 15 s (540 k-points, 6 steps) on 16 vCPUs (Intel Xeon).", "r²SCAN single point with band energies (10 atoms, 405 k-points, bands at 227 k-points): 51 s on 4 vCPUs (Intel Xeon Platinum 8175M).", "r²SCAN single point with density of states (10 atoms, 100 k-points, 800-point k-mesh for the density of states): 13 s on 4 vCPUs (AMD EPYC 9R45).", "r²SCAN+SOC single point with density of states (10 atoms, 100 k-points, 800-point k-mesh for the density of states): 3 s on one H100 GPU.", "Together these used 1.7 vCPU-hours and 7 s of an H100."]}}